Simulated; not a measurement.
{"formula": "K2PtC2", "space_group": "P-3m1", "property": "band gap", "method": {"name": "HSE06, without phonons or spin–orbit coupling, but for the values that name the coupling", "program": "dft", "known_error": "In our tests on nine compounds of Pd, Pt or Ir without moments, none an oxide, fluoride or chloride, HSE06 missed the measured gap by 0.3 eV on average, either way."}, "notes": ["The change that spin–orbit coupling makes to the gap is from HSE06 made self-consistent with it."], "structure": {"cell": {"a": 5.131, "c": 5.202}, "sites": [["K", "2d", "1/3", "2/3", 0.2783], ["Pt", "1a", 0, 0, 0], ["C", "2c", 0, 0, 0.3783]], "relaxed_in": "r²SCAN", "starting_structure": "a calculated one from the Materials Project"}, "values": {"band_gap_eV": 1.62, "gap_type": "indirect", "valence_top_at": "A", "conduction_bottom_at": "L", "least_direct_gap_eV": 1.66, "least_direct_gap_at": "L", "band_gap_with_spin_orbit_eV": 1.31, "least_direct_gap_with_spin_orbit_eV": 1.35}, "ground_state": {"method": "r²SCAN", "program": "dft", "energy_above_hull_meV_per_atom": 0, "band_gap_eV": 1.08, "band_gap_with_spin_orbit_eV": 0.75, "magnetic_order": "none"}, "run_times": {"this_property": ["HSE06 single point with band energies (5 atoms, 135 k-points, bands at 5 k-points): 38 s on 16 vCPUs (AMD EPYC).", "HSE06 single point (5 atoms, 48 k-points): 9 s on 16 vCPUs (AMD EPYC).", "HSE06+SOC single point (5 atoms, 48 k-points): 33 s on 16 vCPUs (AMD EPYC).", "Together these used 21 vCPU-minutes."]}}